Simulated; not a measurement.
{"formula": "C14H13NO3S", "space_group": "P-1", "property": "refractive index and optical absorption", "method": {"name": "r²SCAN+rVV10 by independent particles, moved to HSE06's gap, without excitons, local fields, phonons or spin–orbit coupling", "program": "dft", "known_error": "In our tests on three crystals of molecules or rare-gas atoms the refractive index was 6 to 9% too high, partly because their relaxed cells are denser than the measured ones."}, "notes": ["Local fields, which are strong in a molecule or a molecular ion, would lower the index most along its bonds, and can halve the birefringence, though they hardly changed a carbonate's.", "The onsets rest on HSE06's gap, which is too narrow in such crystals, and leave out excitons, which lower a real edge and so take back much of that error, or reverse it. In our two tests, that gap lay 0.3 and 0.4 eV above the measured edge of absorption.", "Coordinates of k are in the reciprocal axes of the conventional cell.", "The remaining notes are on the crystal's structure and ground state.", "In a crystal of molecules, the gap in r²SCAN+rVV10 was typically 35 to 45% narrower than by G₀W₀ in our tests."], "structure": {"cell": {"a": 7.843, "b": 8.469, "c": 9.973, "alpha": 88.23, "beta": 66.68, "gamma": 84.33}, "sites": [["C", "2i", 0.0448, 0.0526, 0.3279], ["C", "2i", 0.0707, 0.2062, 0.3558], ["C", "2i", 0.0791, 0.6793, 0.5816], ["C", "2i", 0.1362, 0.9865, 0.6361], ["C", "2i", 0.12, 0.8101, 0.9983], ["C", "2i", 0.1756, 0.6711, 0.074], ["C", "2i", 0.2586, 0.72, 0.5457], ["C", "2i", 0.2423, 0.5181, 0.9951], ["C", "2i", 0.2396, 0.5034, 0.8565], ["C", "2i", 0.2868, 0.8734, 0.5737], ["C", "2i", 0.312, 0.3846, 0.0539], ["C", "2i", 0.3009, 0.3632, 0.7773], ["C", "2i", 0.3696, 0.2333, 0.8362], ["C", "2i", 0.3755, 0.2433, 0.9728], ["H", "2i", 0.0095, 0.7847, 0.9637], ["H", "2i", 0.0571, 0.559, 0.563], ["H", "2i", 0.0713, 0.9112, 0.0728], ["H", "2i", 0.1573, 0.1066, 0.6566], ["H", "2i", 0.1624, 0.9641, 0.2814], ["H", "2i", 0.1883, 0.6047, 0.81], ["H", "2i", 0.2394, 0.8392, 0.9004], ["H", "2i", 0.296, 0.3555, 0.6706], ["H", "2i", 0.2675, 0.5138, 0.2336], ["H", "2i", 0.3758, 0.6315, 0.498], ["H", "2i", 0.4275, 0.9024, 0.5485], ["H", "2i", 0.4214, 0.1228, 0.7755], ["H", "2i", 0.4324, 0.1426, 0.0163], ["O", "2i", 0.1677, 0.6888, 0.199], ["O", "2i", 0.3023, 0.3421, 0.435], ["O", "2i", 0.4291, 0.1277, 0.247], ["N", "2i", 0.3227, 0.4021, 0.1892], ["S", "2i", 0.2971, 0.2622, 0.3115]], "relaxed_in": "r²SCAN+rVV10", "starting_structure": "a measured one from the Crystallography Open Database"}, "values": {"refractive_index_at_long_wavelengths": 1.79, "electronic_permittivity": 3.21, "refractive_index_at_589_nm": 1.84, "refractive_index_at_589_nm_by_polarisation": {"at 46° from a": 1.72, "at 31° from c": 1.83, "at 31° from b": 1.97}, "birefringence_at_long_wavelengths": 0.219, "birefringence_at_589_nm": 0.25, "abbe_number": 19, "onset_of_direct_absorption_at_1_per_μm_eV": 3.77, "onset_above_band_gap_eV": 0.1, "onset_of_direct_absorption_at_10_per_μm_eV": 3.77, "direct_absorption_at_589_nm_per_μm": 0, "efficiency_of_an_ideal_solar_cell_0.5_μm_thick_by_direct_absorption_percent": 0.3}, "ground_state": {"method": "r²SCAN+rVV10", "program": "dft", "energy_above_hull_meV_per_atom": 215, "magnetic_order": "none"}, "notes_on_the_results": {"notes": ["Every transition is moved up by 0.81 eV, which makes the least direct gap 3.77 eV, as in HSE06. The band gap in HSE06 is 3.67 eV, and without phonons nothing is absorbed between the two.", "The transition across r²SCAN+rVV10's least direct gap, at a point near k = (0.03, 0.13, −0.18), is weak: its Kane energy 2|p|²/m is 0.49 eV, as a mean over polarisations. The first transition at that point whose mean Kane energy is 1 eV or more lies 1.24 eV higher. But absorption is strong just above that gap, so the transition across the least direct gap doesn't describe the edge.", "Some polarisation reaches 1 per μm at 3.77 eV, and at 4.59 eV all of them do, a spread of 0.82 eV. The first polarisation lies at 44° from b and the last at 30° from a, 85° apart.", "Up to 11 eV, the mean ε₂, smoothed by 0.1 eV, has peaks of 3.7 at 5.0 eV, 4.3 at 5.6 eV, 3.4 at 6.4 eV and 0.96 at 7.7 eV.", "The remaining notes are on the crystal's structure and ground state.", "Its volume ends 6% smaller than in the measured structure from which it began. The calculation leaves out thermal and zero-point expansion."]}, "run_times": {"this_property": ["HSE06 single point with band energies (64 atoms, 18 k-points, bands at 7 k-points): 34 s on 32 vCPUs (Intel Xeon).", "r²SCAN+rVV10 single point with independent-particle optics (64 atoms, 36 k-points, 248 bands, k·p interpolation between the k-points): 75 s on 16 vCPUs (Intel Xeon).", "r²SCAN+rVV10 single point with independent-particle optics (64 atoms, 36 k-points, 1 k-point for the optics, 89 empty bands): 60 s on 16 vCPUs (Intel Xeon).", "Together these used 54 vCPU-minutes."]}}